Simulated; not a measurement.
{"formula": "Ba8IrAu2Zn", "space_group": "P2/m", "property": "magnetic ground state among collinear orders", "method": {"name": "r²SCAN", "program": "dft", "known_error": "On metals with no moment on V to Ni or in an f shell in our tests, it told rightly whether a magnet has a net moment or is an antiferromagnet in 4 of 7, gave moments to 7 of 18 that have no magnetic order, and made weak magnets' moments several times too large. Its competing phases and elements may have used any of our builds. Put on one zero, their energies agreed within 0.13 meV per atom in nine of ten, but about one magnetic run in fifty ended in another state."}, "notes": ["The moments are spins alone, and a site's is that within a sphere whose radius is about 0.4 of its atom's shortest bond.", "The values with spin–orbit coupling rest on a further run, with no atom moved and the spins started along c. All the others leave it out."], "caution": "Some of these results are doubtful; see the notes after them.", "values": {"magnetic_order": "antiferromagnetic", "kind_of_order_is_decided_in_this_method": true, "net_moment_μB_per_formula_unit": 0.0, "site_moments_μB": {"Zn": [0.17, -0.17]}, "with_spin_orbit": {"sizes_of_spin_moments_μB": {"Zn": 0.18}}, "without_it_on_the_same_k_points": {"sizes_of_spin_moments_μB": {"Zn": 0.18}}, "list_of_orders": [{"order": "spins opposed in all of the Zn–Zn pairs at 7.66 Å, none at 7.73 Å and none at 9.73 Å", "energy_meV_per_magnetic_atom": -5.9}, {"order": "the ground state's order (spins opposed in none of the Zn–Zn pairs at 7.66 Å, all at 7.73 Å and none at 9.73 Å)", "energy_meV_per_magnetic_atom": -3.9}, {"order": "spins opposed in none of the Zn–Zn pairs at 7.66 Å, none at 7.73 Å and all at 9.73 Å", "energy_meV_per_magnetic_atom": -0.9}, {"order": "spins opposed in all of the Zn–Zn pairs at 7.66 Å, none at 7.73 Å and all at 9.73 Å", "energy_meV_per_magnetic_atom": -0.4}, {"order": "parallel spins", "energy_meV_per_magnetic_atom": 0}]}, "structure": {"cell": {"a": 7.663, "b": 9.728, "c": 7.735, "beta": 90.55}, "sites": [["Ba", "2m", 0.2772, 0, 0.7096], ["Ba", "2n", 0.2968, 0.5, 0.6873], ["Ba", "4o", 0.2008, 0.2265, 0.1872], ["Ir", "1a", 0, 0, 0], ["Au", "2l", 0.5, 0.2452, 0.5], ["Zn", "1b", 0, 0.5, 0]], "relaxed_in": "r²SCAN", "starting_structure": "a calculated one from the Alexandria database"}, "ground_state": {"method": "r²SCAN", "program": "dft", "energy_above_hull_meV_per_atom": 34}, "notes_on_the_results": {"notes": ["By their coarse meshes of k-points, the list's energies can be several meV off.", "Spins are parallel out to 7.66 Å, and opposed in all of the Zn–Zn pairs at 7.73 Å and in none at 9.73 Å. The spins form alternating (001) layers, 7.7 Å apart. DFT often gives a metal weak moments that the real one lacks, so this one's may not be real.", "This is the lowest state found from nine collinear starts. The list's distances and energies, per Zn, are from rougher runs with fewer k-points, on the structure relaxed from parallel spins. With the two compared states relaxed and with the full k-points, this state lies 8.5 meV per Zn below parallel spins. The order that is lowest in the list ends 1.6 meV per Zn above this one. The list leaves out further states, from +1.0 up."]}}